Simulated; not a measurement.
{"formula": "MoMn3Pt12", "space_group": "P4/mmm", "property": "magnetic ground state among collinear orders", "method": {"name": "r²SCAN", "program": "dft", "known_error": "On metals of V to Ni other than oxides and halides in our tests, it told rightly whether a magnet has a net moment or is an antiferromagnet in 82 of 96, made strong magnets' net moments 14% too large on average, and gave moments to 13 of 22 that have no magnetic order. Its competing phases and elements may have used any of our builds. Put on one zero, their energies agreed within 0.13 meV per atom in nine of ten, but about one magnetic run in fifty ended in another state."}, "notes": ["The moments are spins alone, and a site's is that within a sphere whose radius is about 0.4 of its atom's shortest bond.", "A label such as Mn1 counts that element's sites, in the structure's order.", "The values with spin–orbit coupling rest on a further run, with no atom moved and the spins started along c. All the others leave it out.", "The polarisation is averaged over about 0.1 eV.", "Moments that are too large can reverse the polarisation's sign, as they do in iron.", "In our tests r²SCAN made most magnetic metals' net moments too large, a few by over half. A weak moment can be several times too large, and even a large one may not be real."], "caution": "Some of these results are doubtful; see the notes after them.", "structure": {"cell": {"a": 3.919, "c": 15.681}, "sites": [["Mo", "1a", 0, 0, 0], ["Mn", "1b", 0, 0, 0.5], ["Mn", "2g", 0, 0, 0.2539], ["Pt", "1c", 0.5, 0.5, 0], ["Pt", "1d", 0.5, 0.5, 0.5], ["Pt", "2h", 0.5, 0.5, 0.2497], ["Pt", "4i", 0, 0.5, 0.1233], ["Pt", "4i", 0, 0.5, 0.3755]], "relaxed_in": "r²SCAN", "starting_structure": "a calculated one from the Alexandria database"}, "values": {"magnetic_order": "ferromagnetic", "kind_of_order_is_decided_in_this_method": true, "net_moment_μB_per_formula_unit": 15.07, "magnetisation_T": 0.73, "site_moments_μB": {"Mo": 0.65, "Mn1": 4.09, "Mn2": 4.13, "Pt1": 0.06, "Pt2": 0.23, "Pt3": 0.2, "Pt4": 0.12, "Pt5": 0.23}, "spin_polarisation_at_fermi_level_percent": 24, "with_spin_orbit": {"sizes_of_spin_moments_μB": {"Mo": 0.58, "Mn": 4.1, "Pt": {"from": 0.06, "to": 0.21}}, "net_spin_moment_μB_per_formula_unit": 14.8}, "without_it_on_the_same_k_points": {"sizes_of_spin_moments_μB": {"Mo": 0.6, "Mn": 4.11, "Pt": {"from": 0.07, "to": 0.23}}, "net_spin_moment_μB_per_formula_unit": 15.03}, "list_of_orders": [{"order": "parallel spins", "energy_meV_per_magnetic_atom": 0}, {"order": "spins opposed in none of the Mn1–Mn2 pairs at 3.86 Å, none of the Mn1–Mn1 pairs at 3.92 Å and all of the Mn2–Mn2 pairs at 7.96 Å", "energy_meV_per_magnetic_atom": 5.6}, {"order": "spins opposed in all of the Mn1–Mn2 pairs at 3.86 Å, none of the Mn1–Mn1 pairs at 3.92 Å and none of the Mn2–Mn2 pairs at 7.96 Å", "energy_meV_per_magnetic_atom": 15.9}]}, "ground_state": {"method": "r²SCAN", "program": "dft", "energy_above_hull_meV_per_atom": 8}, "notes_on_the_results": {"notes": ["By their coarse meshes of k-points, the list's energies can be several meV off.", "This is the lowest state found from 15 collinear starts. The list's distances and energies, per Mn, are from rougher runs with fewer k-points, on the structure relaxed from parallel spins. With the full k-points, and relaxed only where that promised a gain, the best other state lies 8.7 meV per Mn higher. The list leaves out further states, from +28 up."]}}